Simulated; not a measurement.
{"formula": "AlN", "space_group": "P6_3mc", "property": "point defect", "of": {"defect": "interstitial Na"}, "method": {"name": "HSE06 supercell at one k-point, with the atoms relaxed from where r²SCAN left them after a search in PBEsol, and corrected for its size, with r²SCAN's changes of energy in a larger supercell of 156 atoms", "program": "VASP 6.6.1, with our DFT code for the band gap and the permittivities, and pydefect 0.10.1 for the correction", "known_error": "This sort of defect wasn't checked systematically, but donors' levels deeper than 0.1 eV were 0.3 eV from measured ones on average, and anion vacancies' 0.5 eV; those tests had no larger supercell and no relaxation in the hybrid. This method failed a later check on impurities of many sorts, though it would have passed without the cases in Ge. It missed 11 of 52 measured levels, and we allowed at most a fifth. With each missed one put at a band edge, it was off by 17% of the gap on average, and a guess of mid-gap by 24%. That leaves out 54 more, which it hadn't settled or hadn't been run for. Of the 33 in hosts other than Ge it missed 2, and was off by 9%, against that guess's 24%."}, "notes": ["Charges from +1 to −1 were calculated, in a supercell of 64 atoms whose images lie 9.6 Å apart. There, at one mean-value k-point, away from Γ, VASP relaxed six defect structures with PBEsol, and then, with r²SCAN, the best at each charge that the defect held. A relaxation stops, often at its first step in the second functional, once it is predicted to gain under 4 meV more in the first or 8 meV in the second, and that gain is counted. One that runs out of steps may have up to 50 meV left. The size correction (after Kumagai and Oba) uses a static permittivity of 7.7 to 9.1 by axis.", "Only its likeliest places were calculated, so a lower one may have been missed. Only the nearest neighbours are listed, so longer bonds may be left out.", "The remaining notes are on the crystal's structure and ground state.", "The gap in r²SCAN is typically 20 to 30% too narrow, by our tests."], "caution": "Some of these results are doubtful; see the notes after them.", "values": {"host_band_gap_eV": 5.6, "stable_charges": [1, 0], "further_charges_may_be_stable": true, "transition_levels": [{"charges": "+1/0", "above_valence_band_eV": null, "below_conduction_band_eV": null}]}, "structure": {"cell": {"a": 3.107, "c": 4.979}, "sites": [["Al", "2b", "1/3", "2/3", 0], ["N", "2b", "1/3", "2/3", 0.3816]], "relaxed_in": "r²SCAN", "starting_structure": "a measured one from the Crystallography Open Database"}, "ground_state": {"method": "r²SCAN", "program": "our DFT code", "energy_above_hull_meV_per_atom": 0, "magnetic_order": "none"}, "notes_on_the_results": {"notes": ["VASP then relaxed the perfect cell and two of the defect's structures in HSE06, on the same lattice. The perfect cell's atoms hardly moved. The valence-band top is the perfect cell's highest level, moved by r²SCAN's step from its k-point to the true top, and the gap of 5.6 eV is HSE06's by our DFT code.", "With r²SCAN, VASP also relaxed the states that are stable or nearly so in a larger supercell, of 156 atoms whose images lie 12.3 Å apart, and corrected them likewise. That changed their energies by −0.06 eV at +1. HSE06 wasn't run in that cell, and its energies at those charges are given the same changes.", "As the Fermi level rises through the gap, the defect's charge goes from +1 to 0. (+1/0) isn't settled: at a charge of 0, the search for a trapped electron found only one that has at most a quarter of its orbital on any one atom, and whose depth this method can't give. Such a carrier can still be a small polaron that one atom shares with its neighbours. By r²SCAN or r²SCAN+rVV10, with the self-interaction taken out, most that we examined had over two thirds of their orbital on seven atoms. It isn't known whether the defect can turn negative.", "Counting from the valence-band top, the study from r²SCAN's energies, in the same gap, has (+1/0) not settled.", "At a charge of +1, it has 6 N at 2.10 to 2.29 Å and 6 Al at 2.20 to 2.51 Å.", "The defect's own relaxation in HSE06 gained 0.01 eV at +1 and 0.28 eV at 0.", "These further numbers aren't settled. By HSE06's own states, at +1 and 0, (+1/0) lies 0.09 eV inside the conduction band.", "HSE06 often makes so wide a gap too narrow, by a few tenths of an eV or, in the widest, by over 2 eV, so levels may lie further from one edge or both than is given, and one just inside the true gap may be missed.", "The functionals r²SCAN and HSE06 agree that this defect can turn positive (a donor level), and that it is stable at a charge of +1 and 0. A level counts here however deep it is, and needn't dope the crystal. Further charges may be stable in each. No level has a value in two of them. These results aren't independent: the hybrid starts from r²SCAN's structures and spins and tries no other charge, and r²SCAN takes HSE06's band edges. The defect wasn't calculated in DD-RSH-CAM.", "Across a series of dopants between the atoms in this crystal, r²SCAN, HSE06 and DD-RSH-CAM mostly agree on the trend of the levels that all three give as values. Among 12 dopants, 110 pairs of those levels have the same charges and lie at least 5% of the gap apart in some functional, and all three put 99 of these pairs in the same order. That leaves out any level that one of them doesn't settle, on which they may agree less. On whether a dopant can turn positive, negative, both or neither anywhere in the gap, they agree for 7 of the 10 whose stable charges all three give.", "The remaining notes are on the crystal's structure and ground state.", "Only estimates put some other structures of this formula higher, so one may still be lower. They rest partly on a stored DFT result in our DFT code's r²SCAN, and partly on structures that a learned potential relaxed, and DFT didn't."]}, "run_times": {"this_property": ["Our DFT code, r²SCAN single point (4 atoms, 320 k-points): 4 s on 4 vCPUs (AMD EPYC).", "Our DFT code, HSE06 single point (4 atoms, 144 k-points): 3 s on 16 vCPUs (AMD EPYC).", "Our DFT code, r²SCAN single point with band energies (4 atoms, 600 k-points, bands at 4 k-points): 4 s on 4 vCPUs (AMD EPYC).", "Our DFT code, r²SCAN DFPT Γ-point phonons, permittivity and Born charges with their ground state (4 atoms, 320 k-points, further k-points of its own for the field's response): 8 s on 4 vCPUs (Intel Xeon).", "pydefect, finite-size charge corrections, 11 runs: 1 to 3 s each on 4 vCPUs (AMD EPYC), summing to 22 s.", "Its runs, timed or not, include those on the perfect crystal, and the semilocal search for the defect's structures."]}}